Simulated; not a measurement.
{"formula": "Cs9GaO4", "space_group": "I4/mcm", "property": "magnetic moments under pressure", "method": {"name": "r²SCAN+rVV10, from cells of slightly less and more volume with the shape and atoms relaxed, at 0 K", "program": "dft", "known_error": "In our tests of r²SCAN on three strongly magnetic metals, the net moment's fall with pressure was within 12% of the measured one in two of them, but three times too small in YFe₂, and in 29 crystals whose d ln m/d ln V was 1 or more, another meta-GGA found no magnetic order in half, and typically differed by a factor of two in the rest."}, "caution": "Some of these results are doubtful; see the notes after them.", "structure": {"cell": {"a": 15.522, "c": 12.387}, "sites": [["Cs", "4c", 0, 0, 0], ["Cs", "8h", 0.0805, 0.5805, 0], ["Cs", "8h", 0.3371, 0.8371, 0], ["Cs", "16j", 0.2756, 0, 0.25], ["Ga", "4b", 0, 0.5, 0.25], ["O", "16l", 0.0689, 0.5689, 0.3406]], "relaxed_in": "r²SCAN+rVV10", "starting_structure": "a calculated one from the Open Quantum Materials Database"}, "values": {"log_moment_slope_with_log_volume": -0.17, "hydrostatic_bulk_modulus_GPa": 4.0}, "ground_state": {"method": "r²SCAN+rVV10", "program": "dft", "energy_above_hull_meV_per_atom": 0, "magnetic_order": "ferromagnetic", "kind_of_order_is_decided_in_this_method": false}, "notes_on_the_results": {"notes": ["With 2% less and more volume (steps of 0.02 in ln V), and the shape and atoms relaxed, in the same magnetic order, the pressure changes by +0.08 and −0.07 GPa, which is a bulk modulus of 4.0 GPa. Each 1% of volume changes a by 0.43% and c by 0.13%.", "The integral of the spin density's size, which is 0.10 μB per atom, changes by +0.33% when squeezed and by −0.37% when stretched, so d ln m/d ln V is −0.17. The net moment changes by +0.020 and −0.026 μB per formula unit.", "A small strain leads to a lower energy, so the structure may be unstable, and these results are for it with its symmetry kept.", "The remaining notes are on the crystal's structure and ground state.", "The magnetic order is undecided, since a rougher run with opposed spins, which are slight within the atomic spheres, ended near or below parallel spins and wasn't followed up. DFT often gives a metal weak moments that the real one lacks, so this one's may not be real."]}, "run_times": {"this_property": ["r²SCAN+rVV10 relaxation in a fixed cell, 5 runs (28 atoms, 4×4×4 k-mesh, spin-polarised): from 77 s (1 step) to 4.1 min (4 steps) on 16 vCPUs (AMD EPYC), summing to 12 min."]}}